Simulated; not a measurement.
{"material": "amorphous La₁O₁.₂₉N₀.₁₄ on GaN", "family": "amorphous insulators on GaN and silicon carbide", "design": {"channel": "GaN", "host": "La", "guest": null, "share": 0.3, "nitrogen": 0.1}, "what": "one cell of amorphous La₁O₁.₂₉N₀.₁₄", "formula": "La37N5O48", "method": "Quenched from the melt with the learned potential PET-MAD, which also gave the vibrations, and relaxed with its cell in r²SCAN (our DFT code). The gap with vibrations is from one snapshot, so its difference from the gap at rest is noisy. A gap is at Γ. It passes over one filled level for every 20 anions, and up to as many empty ones that are spread over fewer than ten atoms. The optical permittivity is from r²SCAN in VASP.", "check_against_measurements": {"summary": "Barriers for holes were compared with 18 photoemission values from three groups, mostly of simple oxides on GaN. A change of insulator within one group's values was 0.63 eV off, against 1.03 eV for predicting no change, but among the metal oxides alone it was hardly better than predicting no change. Barriers for electrons failed the same check (1.6 eV off, no better than no change), and oxynitrides, the interface's own dipole and the other properties are unchecked.", "properties": {"barrier for holes": {"bar": "missed, with an error in a change of 0.63 eV, where 0.5 was allowed and predicting no change gives 1.03", "least_change_taken_as_resolved": "0.65 eV"}}, "failed": {"barrier for electrons": "an error in a change of 1.63 eV, against a bar of 0.50 and 1.60 for predicting no change"}}, "known_limit": "Against 12 measured cases on GaN and SiC, ten of this method's conduction edges were within about 0.8 eV, as often high as low. MgO's was about 3 eV too low, and that of an oxide of Al and Ti 1.5 eV too high. So a change in the barrier for electrons between insulators was no better than predicting none.", "caveats": ["By our own rule, a cell is partly crystallised if its cations' strongest Bragg peak is over half a perfect crystal's. Glassy ones have 0.15 to 0.4 of it, and some lie between.", "The hybrid's gaps of these glasses can miss those of real films by about 2 eV either way. Silica's is 9.9 eV against a measured 8.9 (Afanas'ev and Stesmans, 2000), and MgO's barriers on GaN are 2.3 eV for holes and 0.1 for electrons, against a measured 1.2 and 2.8 (Supardan and colleagues, 2019)."], "quench_ps": 14.4, "partly_crystallised": true, "density_g_cm3": 6.379, "optical_permittivity_zz": 4.72, "gap_ev": {"r2scan": 3.051, "hse06": 3.85, "dielectric_dependent_pbe0": 4.29, "dielectric_dependent_pbe0_with_vibrations": 3.926}, "cations": {"La": {"anions_around": 6.297, "median_bond_angstrom": 2.468}}, "largest_force_left_ev_angstrom": 0.029, "structure_from_learned_potential": {"lattice_angstrom": [[11.567, 0.0, 0.0], [0.0, 11.567, 0.0], [0.0, 0.0, 11.567]], "sites_fractional": [["La", 0.5416, 0.4442, 0.3401], ["O", 0.1424, 0.7668, 0.4389], ["O", 0.5088, 0.1529, 0.1735], ["La", 0.135, 0.0701, 0.8804], ["La", 0.5557, 0.9106, 0.5795], ["N", 0.9414, 0.9989, 0.2956], ["La", 0.733, 0.66, 0.5744], ["O", 0.0931, 0.5451, 0.0506], ["O", 0.6046, 0.2076, 0.9279], ["O", 0.9921, 0.3187, 0.8278], ["O", 0.2174, 0.3333, 0.9772], ["La", 0.6935, 0.7659, 0.8707], ["O", 0.0807, 0.5643, 0.7799], ["O", 0.8254, 0.1632, 0.6665], ["La", 0.5126, 0.6957, 0.0908], ["La", 0.6616, 0.2823, 0.1224], ["O", 0.7054, 0.3117, 0.3274], ["La", 0.8767, 0.4383, 0.3973], ["La", 0.8105, 0.2077, 0.8701], ["O", 0.2324, 0.4447, 0.5961], ["O", 0.3698, 0.9294, 0.473], ["La", 0.9622, 0.8602, 0.4309], ["O", 0.4634, 0.3964, 0.0922], ["O", 0.3054, 0.7143, 0.008], ["O", 0.3938, 0.5405, 0.4331], ["O", 0.185, 0.209, 0.4705], ["N", 0.4725, 0.3383, 0.6937], ["La", 0.6046, 0.9831, 0.1095], ["La", 0.9212, 0.9726, 0.0936], ["La", 0.6543, 0.2904, 0.6018], ["La", 0.0652, 0.6363, 0.242], ["La", 0.2193, 0.9073, 0.6156], ["N", 0.7673, 0.1111, 0.1318], ["O", 0.3247, 0.0603, 0.9762], ["La", 0.4455, 0.0772, 0.3508], ["O", 0.5729, 0.6981, 0.7102], ["O", 0.3983, 0.954, 0.7108], ["La", 0.7811, 0.1132, 0.3472], ["La", 0.0241, 0.3467, 0.0675], ["La", 0.8552, 0.9527, 0.6994], ["O", 0.8752, 0.6546, 0.9386], ["O", 0.6268, 0.5885, 0.9567], ["O", 0.1964, 0.1838, 0.723], ["La", 0.3643, 0.7556, 0.8186], ["O", 0.7202, 0.3748, 0.7703], ["O", 0.6256, 0.9795, 0.3163], ["O", 0.5542, 0.7414, 0.4589], ["O", 0.9278, 0.4748, 0.209], ["La", 0.3576, 0.2085, 0.5914], ["La", 0.4378, 0.5413, 0.6257], ["La", 0.691, 0.7824, 0.3155], ["O", 0.6615, 0.9574, 0.7686], ["O", 0.8682, 0.6839, 0.3604], ["O", 0.2759, 0.0589, 0.2337], ["O", 0.0673, 0.1221, 0.0769], ["O", 0.3644, 0.53, 0.8445], ["La", 0.0218, 0.206, 0.6005], ["La", 0.2695, 0.8999, 0.1], ["La", 0.3295, 0.2198, 0.1047], ["La", 0.494, 0.0492, 0.8506], ["La", 0.2403, 0.4049, 0.386], ["O", 0.8139, 0.3801, 0.0048], ["N", 0.1755, 0.8693, 0.8219], ["O", 0.8353, 0.7459, 0.7216], ["O", 0.94, 0.2455, 0.4174], ["O", 0.6243, 0.5938, 0.2302], ["N", 0.7038, 0.8024, 0.1032], ["O", 0.172, 0.3152, 0.2146], ["O", 0.5028, 0.8633, 0.9461], ["La", 0.5441, 0.4104, 0.8784], ["La", 0.0998, 0.1361, 0.2999], ["La", 0.1044, 0.6055, 0.5813], ["La", 0.0706, 0.7164, 0.9247], ["O", 0.0763, 0.8141, 0.1124], ["O", 0.4324, 0.8399, 0.2118], ["O", 0.6328, 0.4811, 0.5189], ["O", 0.0695, 0.5104, 0.4084], ["O", 0.2606, 0.5955, 0.2449], ["O", 0.2978, 0.709, 0.623], ["La", 0.7893, 0.5769, 0.0958], ["La", 0.3546, 0.7383, 0.3882], ["O", 0.026, 0.999, 0.5833], ["La", 0.2908, 0.5158, 0.0585], ["O", 0.9257, 0.0268, 0.8805], ["La", 0.8838, 0.4961, 0.7985], ["La", 0.2006, 0.3946, 0.7907], ["O", 0.5449, 0.1174, 0.5464], ["O", 0.4155, 0.2852, 0.3984], ["O", 0.8957, 0.5194, 0.594], ["O", 0.769, 0.8754, 0.5146]]}, "structure_after_r2scan": {"lattice_angstrom": [[11.481, -0.027, 0.124], [-0.027, 11.06, 0.002], [0.124, 0.002, 12.256]], "sites_fractional": [["La", 0.5493, 0.449, 0.3588], ["O", 0.1473, 0.774, 0.4537], ["O", 0.5041, 0.1622, 0.1775], ["La", 0.1324, 0.0741, 0.883], ["La", 0.559, 0.9179, 0.5774], ["N", 0.936, 0.9856, 0.2946], ["La", 0.7378, 0.6592, 0.5736], ["O", 0.0855, 0.5475, 0.0489], ["O", 0.6028, 0.2052, 0.9368], ["O", 0.9941, 0.3172, 0.8486], ["O", 0.2157, 0.3253, 0.9708], ["La", 0.691, 0.767, 0.8623], ["O", 0.0832, 0.5673, 0.776], ["O", 0.8408, 0.1677, 0.6781], ["La", 0.514, 0.6854, 0.0923], ["La", 0.657, 0.2972, 0.123], ["O", 0.7088, 0.3202, 0.3161], ["La", 0.8759, 0.4441, 0.3935], ["La", 0.8112, 0.2056, 0.8762], ["O", 0.218, 0.4245, 0.5959], ["O", 0.3739, 0.934, 0.4757], ["La", 0.9598, 0.8597, 0.4381], ["O", 0.4589, 0.4039, 0.0702], ["O", 0.3073, 0.7158, 0.0034], ["O", 0.3812, 0.5426, 0.4395], ["O", 0.189, 0.1909, 0.4624], ["N", 0.4746, 0.3275, 0.697], ["La", 0.6008, 0.9853, 0.1102], ["La", 0.9135, 0.9665, 0.0981], ["La", 0.6675, 0.2842, 0.6145], ["La", 0.0681, 0.6351, 0.2367], ["La", 0.2212, 0.9137, 0.6191], ["N", 0.7642, 0.1164, 0.1356], ["O", 0.3223, 0.0526, 0.982], ["La", 0.4403, 0.0828, 0.3481], ["O", 0.5696, 0.691, 0.7113], ["O", 0.4019, 0.9949, 0.6966], ["La", 0.7733, 0.1165, 0.34], ["La", 0.0184, 0.3407, 0.0644], ["La", 0.8609, 0.9536, 0.7013], ["O", 0.8749, 0.6661, 0.9301], ["O", 0.6271, 0.5908, 0.9552], ["O", 0.1901, 0.1751, 0.7178], ["La", 0.3635, 0.7529, 0.8221], ["O", 0.7203, 0.3757, 0.7785], ["O", 0.6205, 0.9784, 0.3134], ["O", 0.5566, 0.7315, 0.4581], ["O", 0.9248, 0.4826, 0.2104], ["La", 0.3626, 0.1987, 0.5946], ["La", 0.4365, 0.5436, 0.6229], ["La", 0.6877, 0.7789, 0.3128], ["O", 0.6591, 0.9656, 0.7617], ["O", 0.8517, 0.6762, 0.3895], ["O", 0.2711, 0.0562, 0.2346], ["O", 0.0656, 0.1204, 0.0799], ["O", 0.3594, 0.5322, 0.8391], ["La", 0.029, 0.2134, 0.5901], ["La", 0.2666, 0.8944, 0.1063], ["La", 0.3252, 0.2181, 0.1022], ["La", 0.4926, 0.0521, 0.8516], ["La", 0.2398, 0.3974, 0.3866], ["O", 0.8144, 0.3828, 0.0067], ["N", 0.1796, 0.8732, 0.8167], ["O", 0.8362, 0.7338, 0.7182], ["O", 0.9381, 0.2421, 0.419], ["O", 0.6254, 0.5822, 0.2228], ["N", 0.7142, 0.8044, 0.112], ["O", 0.1748, 0.3225, 0.2107], ["O", 0.5152, 0.8598, 0.9437], ["La", 0.5409, 0.4118, 0.8751], ["La", 0.0929, 0.135, 0.2962], ["La", 0.1045, 0.5987, 0.5799], ["La", 0.071, 0.7215, 0.9212], ["O", 0.073, 0.8111, 0.1051], ["O", 0.4359, 0.8354, 0.2094], ["O", 0.6387, 0.4731, 0.5239], ["O", 0.0718, 0.5153, 0.4041], ["O", 0.2633, 0.6091, 0.2346], ["O", 0.3017, 0.7099, 0.633], ["La", 0.7971, 0.5852, 0.0864], ["La", 0.3534, 0.7439, 0.3869], ["O", 0.0243, 0.9941, 0.5829], ["La", 0.284, 0.5145, 0.0551], ["O", 0.9234, 0.0158, 0.887], ["La", 0.8865, 0.5017, 0.7942], ["La", 0.1997, 0.3905, 0.7923], ["O", 0.5632, 0.1231, 0.5287], ["O", 0.4189, 0.2895, 0.399], ["O", 0.9039, 0.501, 0.5958], ["O", 0.7701, 0.8838, 0.5278]]}, "run_times": ["r²SCAN and HSE06 on the channel's crystal in our DFT code (4 atoms): 11 s on 16 vCPUs (Intel Xeon).", "melt, quench and vibrations of the glass with PET-MAD, 6 runs (90 atoms): 1,530 to 3,086 s each on 4 vCPUs (AMD EPYC).", "r²SCAN relaxation of the glass in our DFT code, 6 runs (90 atoms): 169 to 448 s each on 16 vCPUs (AMD EPYC, Intel Xeon).", "levels of the glass in our DFT code, once with HSE06 and twice with dielectric-dependent PBE0, 6 runs (90 atoms): 265 to 980 s each on 16 vCPUs (AMD EPYC, Intel Xeon).", "melt and quench of the insulator on the channel with PET-MAD, 10 runs (274 atoms): 891 to 1,240 s each on 16 vCPUs (Intel Xeon).", "r²SCAN relaxation of the stack in our DFT code, 10 runs (364 atoms): 626 to 1,572 s each on 16 vCPUs (Intel Xeon)."]}